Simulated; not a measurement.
{"fragment": "cyclo[C(CH)CHCHCHCH]", "formula": "C6H5", "face": "Ir(211)", "about": "Part of a network of reactions for the thermal atomic layer deposition of Ir on itself. The slab was cut from the crystal at rev-vdW-DF2's lattice (a = 3.859 Å), and is 8.5 Å thick, with its lowest 50% of atoms held. It has (111) terraces three atoms wide, between (100) steps. In rev-vdW-DF2's tests of this slab with Cl, CO and an adatom, a finer k-mesh than the energies' moved an energy of adsorption by up to 0.008 eV (0.4%), a wider cell (where the site was the same) by 0.009 eV (0.5%), and more held layers by 0.02 eV (1.2%), where the percentages are of those energies' mean size.", "method": "Plane-wave PAW DFT. rev-vdW-DF2 made the structures and vibrations, from starts that learned potentials proposed, and r²SCAN+rVV10, optB88-vdW and RPBE are single points on those structures. optB88-vdW is close kin to rev-vdW-DF2, so their agreement shows little, and RPBE has no dispersion, so it binds large fragments too weakly. A star marks what is adsorbed. Each fragment is alone in its cell on a clean face, where a film that grows is crowded and rough. Energies are electronic, with no zero-point energy unless they say so. The slab is Ir72, with its lowest 36 atoms held, in a cell of 1.09 nm² by 25 Å, with a dipole correction. Its k-mesh is 2×2 shifted for structures and 3×3 shifted for energies, which are extrapolated from a Gaussian smearing of 0.2 eV. Each energy had a search for lower electronic states. rev-vdW-DF2's also tested for a magnet, and the other methods have spin only where it found one. Free molecules and solids were relaxed in rev-vdW-DF2 too, in cells and meshes of their own, and each method has one cutoff for them and the slab. Atoms count as bonded within 1.22 times the sum of their covalent radii plus 0.1 Å, and hollows of different stacking aren't told apart. Wavenumbers are with the slab held still, so by the reduced mass the stretch of a bond to one of its atoms is too low, by up to about half where that atom is much the lighter.", "search": "The learned potential PET-MAD relaxed 112 starts, which were made by docking it at random sites. It then tried 96 changes to the lowest. Another learned potential relaxed 144 more starts. DFT relaxed 5 of the proposed structures.", "known_errors": ["Against 9 binding energies of H, O and small molecules on Ru, Rh and Ir, derived from measurements, the mean absolute error was 0.33 eV (29% of the mean size) in rev-vdW-DF2, 0.49 (43%) in r²SCAN+rVV10, 0.33 (29%) in optB88-vdW and 0.29 (25%) in RPBE. In rev-vdW-DF2, all of them were too strong. RPBE's error is mostly that of NH₃ and two alkanes, which it binds too weakly or not at all. In rev-vdW-DF2, 7 differences between them of over 0.2 eV (0.61 on average) were 25% off, and 100% had the right sign. So rev-vdW-DF2 missed our pass mark (0.2 eV and 25%, with differences under 50% off and 85% right in sign). Trends between faces are barely tested. No measured case had a halogen, a precursor or a large ligand, or was on Mo or a compound.", "A random 75 early fragments were searched again, about three times as hard and from another seed. In rev-vdW-DF2 that found a state over 0.1 eV lower (3% of a mean formation energy) in 6 of them, by at most 0.8 eV. The larger ones among them had had about 50 to 65 starts on PET-MAD, where later ones have 112."], "first_starts_that_became_something_else_on_PET-MAD": {"cyclo[C(CH)CCHCHCH]* + H*": 3, "cyclo[C(CH)CHCCHCH]* + H*": 2, "cyclo[C(C)CHCHCHCH]* + H*": 2, "cyclo[CCHCHCHCHCH]*": 1, "others": 2}, "formation_energy_eV": {"reaction": "6 CH4(g) → cyclo[C(CH)CHCHCHCH]* + 9.5 H2(g)", "rev-vdW-DF2": 4.7, "r²SCAN+rVV10": 5.21, "optB88-vdW": 4.87, "RPBE": 6.91, "range": "2.21 eV, 41% of their mean size (0.51 eV without RPBE)", "signs": "agree"}, "in_rev-vdW-DF2": {"bonded": "C to 2 Ir; C to 1 Ir (×5)", "bonds_to_the_slab_Å": {"C1–Ir(s)": [1.99, 2.23], "C3–Ir(s)": [2.15], "C4–Ir(s)": [2.22], "C6–Ir(s)": [2.24], "C8–Ir(s)": [2.25], "C10–Ir(s)": [2.14]}, "own_bonds_Å": {"C1–C3": 1.45, "C3–C4": 1.46, "C4–C6": 1.48, "C6–C8": 1.43, "C3–C10": 1.5, "C8–C10": 1.49}, "bader_charge_e": -0.32, "bader_charges_e": {"C1": -0.26, "C3": -0.07, "C4": -0.11, "C6": -0.08, "C8": -0.08, "C10": -0.09}, "work_function_eV": {"clean": 5.53, "with_it": 4.71}, "d_band_centre_of_the_bonded_atoms_when_clean_eV": -2.09, "largest_move_of_a_slab_atom_Å": 0.21, "wavenumbers_cm-1": "151 167 229 320 367 394 472 581 594 643 657 740 757 803 819 836 875 918 944 954 1038 1059 1171 1183 1240 1292 1317 1355 3007 3016 3066 3084 3105", "poses_and_their_eV_above_it_on_the_structures_mesh": [["C to 2 Ir; C to 1 Ir (×5)", 0.0], ["C to 2 Ir; C to 1 Ir (×4)", 0.06], ["C to 2 Ir; C to 1 Ir (×5)", 0.1], ["C to 2 Ir; C to 1 Ir (×5)", 0.11], ["C to 2 Ir; C to 1 Ir (×5)", 0.15]], "structure_Å": "C1 0.00 0.00 1.65; H2 0.50 0.71 2.32; C3 -1.41 -0.28 1.83; C4 -2.37 0.79 2.02; H5 -2.22 1.66 2.66; C6 -3.71 0.24 1.71; H7 -4.64 0.66 2.10; C8 -3.56 -1.14 1.36; H9 -4.36 -1.88 1.43; C10 -2.12 -1.52 1.38; H11 -1.85 -2.47 1.86; Ir(s) 0.92 -0.84 0.10; Ir(s) -1.27 0.99 0.11; Ir(s) -3.77 0.07 -0.53; Ir(s) -1.58 -1.66 -0.68"}, "run_times": ["a search for a fragment's poses with the learned potential PET-MAD (83 atoms): 799 s on 16 vCPUs (Intel Xeon).", "relaxations with a learned potential, and not DFT (83 atoms): 34 s on one shared H100.", "rev-vdW-DF2 relaxation of a slab, 6 runs (72 to 83 atoms): 37 to 265 s each on 16 vCPUs (AMD EPYC, Intel Xeon).", "rev-vdW-DF2 single point on a slab, with a search for lower electronic states, 4 runs (72 to 83 atoms): 23 to 801 s each on 16 vCPUs (AMD EPYC).", "r²SCAN+rVV10 single point on a slab, with a search for lower electronic states, 2 runs (72 to 83 atoms): 120 to 270 s each on 16 vCPUs (AMD EPYC).", "optB88-vdW single point on a slab, with a search for lower electronic states, 2 runs (72 to 83 atoms): 48 to 89 s each on 16 vCPUs (AMD EPYC, Intel Xeon).", "RPBE single point on a slab, with a search for lower electronic states, 2 runs (72 to 83 atoms): 37 to 62 s each on 16 vCPUs (AMD EPYC, Intel Xeon).", "rev-vdW-DF2 force constants of an adsorbate by finite differences in the DFT code, 2 runs (83 atoms): 1,642 to 2,233 s each on 16 vCPUs (Intel Xeon)."]}